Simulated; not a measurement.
{"material": "Au(111) on Mo₂C(111) (ζ-Fe₂N structure)", "family": "metal films on conducting carbides and nitrides", "design": {"metal": "Au(111)", "substrate": "Mo2C(111)"}, "interface": "Au(111) on Mo₂C(111) (ζ-Fe₂N structure)", "metal_structure": "fcc", "model": "A clean film on a clean face, at 0 K. It is strained to a common cell with at least six of its atoms to a layer, and never to a smaller one or a multiple of that, even where the two lattices match, so it usually meets the face at many different sites. The work of adhesion is the work to part them, or twice the metal's surface energy if that is less. The contact angle follows from it by the Young–Dupré equation.", "method": "r²SCAN+rVV10 with PAW at 450 eV, in the DFT code. The learned potential PET-MAD searched for the face's reconstruction and the film's placing, and DFT relaxed the lowest that it found, with the ceramic's lower half held and the film's outer layers rigid. There is no dipole correction. Each material's crystal and surface energy, and an insulator's band edges, were calculated once beforehand, and aren't among this design's timed runs.", "check_against_measurements": {"summary": "The work of adhesion was compared with published wetting, mostly read at second hand (Samsonov 1980, Xiao 1996, Nicholas 1998, Frage 2002, and others). Nearly all is of liquid drops, whose works were divided by 0.78, the median ratio of the liquids' measured tensions to the calculated surface energies. Only six pairs on these crystals were scored, too few for a verdict. Changes between Ag, Cu, Co and Ni on TiN were 0.89 J/m² off, against 1.68 for predicting none. The one change of substrate was 2.7 J/m² off, against a single doubtful angle for Co on ZrN, so the least change is supported only for a change of metal. On TiN and TiC, Ag, Cu, Co and Sn came out 0.5 to 1.2 J/m² too high. Pairs that reacted in the laboratory or were disputed were left out, though some are allowed here, such as Co on TiC. The angle was not scored, and the height is unchecked. Those six are all on the rock salt structure. Two that were found later, Cu on Mo₂C and Ag on Ti₂SnC, were missed by 0.1 and 0.2 J/m². The second was calculated to wet fully, so its value is just twice silver's surface energy. The other structures are unchecked, as are films of Sb, Bi and compounds.", "properties": {"work of adhesion": {"bar": "missed, with an error in a change of 1.30 J/m² where at most 0.45 was allowed, on 4 independent changes where 8 were needed", "least_change_taken_as_resolved": "1.5 J/m²"}}}, "work_of_adhesion_J_per_m2": 2.45, "work_to_part_J_per_m2": 2.84, "work_to_part_before_sides_relax_J_per_m2": 3.41, "work_to_part_by_PET_MAD_J_per_m2": 2.01, "given_back_as_sides_relax_J_per_m2": {"film": 0.35, "ceramic": 0.22}, "contact_angle_degrees": 0, "metal_surface_energy_J_per_m2": 1.22, "ceramic_surface_energy_mean_of_both_faces_J_per_m2": 3.09, "first_layer_above_highest_ceramic_atom_angstrom": 1.67, "first_layer_to_nearest_ceramic_atom": {"Au–Mo": {"least_angstrom": 2.66, "mean_angstrom": 2.78, "film_atoms": 13, "film_atoms_near_the_least": 13, "near_means_within_angstrom": 0.35}, "Au–C": {"least_angstrom": 2.51, "mean_angstrom": 3.17, "film_atoms": 13, "film_atoms_near_the_least": 3, "near_means_within_angstrom": 0.35}}, "in_the_top_angstrom_of_a_cell_of_the_bare_face": "3 Mo and 2 C", "area_angstrom2": 98.0, "film_principal_strains": [0.0584, -0.022], "angle_as_laid_between_film_shortest_in_plane_bond_and_face_shortest_repeat_degrees": 10.2, "k_mesh": [4, 2, 1], "crystals": ["Mo₂C is indexed in Pbcn, with a = 4.718 Å, b = 6.040 Å, c = 5.197 Å, as DFT relaxed it. It started from the Materials Project's entry mp-1552, which PET-MAD relaxed first."], "structure_relaxed_by_PET_MAD": {"cell_angstrom": [[-3.171, 6.978, 0.0], [-10.868, -6.978, 0.0], [0.0, 0.0, 28.41]], "elements": ["Mo", "Mo", "Mo", "Mo", "Mo", "Mo", "C", "C", "C", "C", "Mo", "Mo", "Mo", "Mo", "C", "C", "C", "C", "Mo", "Mo", "Mo", "Mo", "Mo", "Mo", "Mo", "Mo", "Mo", "Mo", "Mo", "Mo", "C", "C", "C", "C", "Mo", "Mo", "Mo", "Mo", "C", "C", "C", "C", "Mo", "Mo", "Mo", "Mo", "Mo", "Mo", "Mo", "Mo", "Mo", "Mo", "Mo", "Mo", "C", "C", "C", "C", "Mo", "Mo", "Mo", "Mo", "C", "C", "C", "C", "Mo", "Mo", "Mo", "Mo", "Mo", "Mo", "Au", "Au", "Au", "Au", "Au", "Au", "Au", "Au", "Au", "Au", "Au", "Au", "Au", "Au", "Au", "Au", "Au", "Au", "Au", "Au", "Au", "Au", "Au", "Au", "Au", "Au", "Au", "Au", "Au", "Au", "Au", "Au", "Au", "Au", "Au", "Au", "Au", "Au", "Au", "Au", "Au", "Au", "Au", "Au", "Au", "Au", "Au", "Au", "Au", "Au", "Au", "Au"], "positions_angstrom": [[-4.272, 0.836, 5.5], [-11.291, 0.836, 5.5], [-1.466, 0.463, 6.064], [-8.486, 0.463, 6.064], [-6.262, -1.49, 6.278], [-13.281, -1.49, 6.278], [-2.832, 2.102, 6.064], [-9.851, 2.102, 6.064], [-4.445, 5.328, 6.086], [-8.293, -1.649, 6.086], [-3.3, -1.716, 6.608], [-10.319, -1.716, 6.608], [-4.332, 3.382, 6.91], [-8.18, -3.595, 6.91], [-6.412, 3.217, 6.891], [-10.26, -3.76, 6.891], [-4.776, -0.235, 7.039], [-11.796, -0.235, 7.039], [-1.436, 3.144, 7.264], [-8.456, 3.144, 7.264], [-6.292, 1.204, 7.472], [-10.14, -5.774, 7.472], [-3.293, 0.91, 8.03], [-10.313, 0.91, 8.03], [-4.332, 6.031, 8.271], [-8.18, -0.946, 8.271], [-5.282, -1.238, 8.809], [-12.301, -1.238, 8.809], [-6.242, 3.809, 9.06], [-10.09, -3.168, 9.06], [-6.734, 0.193, 9.286], [-10.583, -6.784, 9.286], [-5.149, -3.296, 9.286], [-12.168, -3.296, 9.286], [-3.379, 3.549, 9.51], [-7.227, -3.429, 9.51], [-1.128, 1.668, 9.878], [-8.156, 1.656, 9.863], [-3.213, 1.516, 10.059], [-10.231, 1.505, 10.069], [-4.824, 4.983, 10.071], [-8.668, -2.013, 10.103], [-5.294, 1.378, 10.269], [-9.137, -5.599, 10.279], [-3.074, -0.526, 10.574], [-10.096, -0.551, 10.581], [-3.356, 6.126, 11.046], [-7.215, -0.836, 11.076], [-5.016, -2.639, 11.289], [-12.061, -2.655, 11.304], [-5.22, 3.955, 11.867], [-9.046, -3.023, 11.942], [-3.081, 2.024, 12.096], [-10.075, 1.977, 12.108], [-3.498, -1.56, 12.35], [-10.547, -1.561, 12.358], [-5.128, 1.931, 12.35], [-8.973, -5.053, 12.359], [-7.169, 1.776, 12.555], [-11.037, -5.174, 12.494], [-5.027, -0.106, 12.736], [-12.085, -0.105, 12.78], [-3.27, 6.8, 13.125], [-7.053, -0.209, 13.2], [-1.712, 3.139, 13.1], [-8.69, 3.172, 13.016], [-2.13, -0.29, 13.295], [-9.104, -0.336, 13.251], [-3.077, 4.718, 13.418], [-6.844, -2.28, 13.473], [-4.092, -2.703, 13.9], [-11.206, -2.662, 13.913], [-8.908, 4.34, 16.04], [-9.861, 9.165, 15.58], [-7.273, 6.602, 15.484], [-11.887, 3.82, 15.236], [-9.708, 1.815, 15.02], [-10.673, 6.516, 15.712], [-12.326, 1.004, 15.74], [-13.487, 6.125, 15.79], [-15.192, 0.106, 15.93], [-13.048, -1.878, 15.982], [-14.385, 2.8, 16.133], [-15.815, -2.627, 15.435], [-17.041, 2.113, 15.018], [-8.786, 6.064, 18.174], [-6.731, 3.717, 18.05], [-7.801, 8.633, 17.491], [-11.713, 5.337, 18.116], [-9.722, 3.15, 18.268], [-10.848, 8.058, 18.095], [-12.562, 2.64, 18.193], [-10.596, 0.504, 18.189], [-15.901, 2.044, 18.241], [-13.604, -0.054, 18.231], [-14.661, 4.758, 18.247], [-16.776, -0.613, 18.142], [-14.694, -2.73, 18.166], [-9.174, 7.503, 20.543], [-7.118, 5.356, 20.543], [-5.063, 3.209, 20.543], [-12.17, 6.966, 20.543], [-10.114, 4.819, 20.543], [-8.058, 2.672, 20.543], [-13.11, 4.283, 20.543], [-11.054, 2.136, 20.543], [-16.106, 3.746, 20.543], [-14.05, 1.599, 20.543], [-11.995, -0.548, 20.543], [-17.046, 1.062, 20.543], [-14.99, -1.085, 20.543], [-8.43, 4.283, 22.91], [-9.546, 9.113, 22.91], [-7.49, 6.966, 22.91], [-11.426, 3.746, 22.91], [-9.371, 1.599, 22.91], [-10.486, 6.43, 22.91], [-12.366, 1.062, 22.91], [-13.482, 5.893, 22.91], [-15.362, 0.526, 22.91], [-13.307, -1.621, 22.91], [-14.422, 3.209, 22.91], [-16.302, -2.158, 22.91], [-17.418, 2.672, 22.91]]}, "structure_relaxed_by_DFT": {"cell_angstrom": [[-3.171, 6.978, 0.0], [-10.868, -6.978, 0.0], [0.0, 0.0, 28.41]], "elements": ["Mo", "Mo", "Mo", "Mo", "Mo", "Mo", "C", "C", "C", "C", "Mo", "Mo", "Mo", "Mo", "C", "C", "C", "C", "Mo", "Mo", "Mo", "Mo", "Mo", "Mo", "Mo", "Mo", "Mo", "Mo", "Mo", "Mo", "C", "C", "C", "C", "Mo", "Mo", "Mo", "Mo", "C", "C", "C", "C", "Mo", "Mo", "Mo", "Mo", "Mo", "Mo", "Mo", "Mo", "Mo", "Mo", "Mo", "Mo", "C", "C", "C", "C", "Mo", "Mo", "Mo", "Mo", "C", "C", "C", "C", "Mo", "Mo", "Mo", "Mo", "Mo", "Mo", "Au", "Au", "Au", "Au", "Au", "Au", "Au", "Au", "Au", "Au", "Au", "Au", "Au", "Au", "Au", "Au", "Au", "Au", "Au", "Au", "Au", "Au", "Au", "Au", "Au", "Au", "Au", "Au", "Au", "Au", "Au", "Au", "Au", "Au", "Au", "Au", "Au", "Au", "Au", "Au", "Au", "Au", "Au", "Au", "Au", "Au", "Au", "Au", "Au", "Au", "Au", "Au"], "positions_angstrom": [[-4.272, 0.836, 5.5], [-11.291, 0.836, 5.5], [-1.466, 0.463, 6.064], [-8.486, 0.463, 6.064], [-6.262, -1.49, 6.278], [-13.281, -1.49, 6.278], [-2.832, 2.102, 6.064], [-9.851, 2.102, 6.064], [-4.445, 5.328, 6.086], [-8.293, -1.649, 6.086], [-3.3, -1.716, 6.608], [-10.319, -1.716, 6.608], [-4.332, 3.382, 6.91], [-8.18, -3.595, 6.91], [-6.412, 3.217, 6.891], [-10.26, -3.76, 6.891], [-4.776, -0.235, 7.039], [-11.796, -0.235, 7.039], [-1.436, 3.144, 7.264], [-8.456, 3.144, 7.264], [-6.292, 1.204, 7.472], [-10.14, -5.774, 7.472], [-3.293, 0.91, 8.03], [-10.313, 0.91, 8.03], [-4.332, 6.031, 8.271], [-8.18, -0.946, 8.271], [-5.282, -1.238, 8.809], [-12.301, -1.238, 8.809], [-6.242, 3.809, 9.06], [-10.09, -3.168, 9.06], [-6.734, 0.193, 9.286], [-10.583, -6.784, 9.286], [-5.149, -3.296, 9.286], [-12.168, -3.296, 9.286], [-3.379, 3.549, 9.51], [-7.227, -3.429, 9.51], [-1.113, 1.667, 9.884], [-8.144, 1.657, 9.866], [-3.204, 1.525, 10.066], [-10.221, 1.523, 10.089], [-4.826, 4.973, 10.072], [-8.672, -2.017, 10.103], [-5.297, 1.39, 10.293], [-9.143, -5.602, 10.309], [-3.083, -0.531, 10.548], [-10.101, -0.541, 10.566], [-3.359, 6.126, 11.043], [-7.19, -0.849, 11.057], [-5.004, -2.616, 11.267], [-12.042, -2.622, 11.274], [-5.235, 3.958, 11.84], [-9.071, -3.016, 11.902], [-3.082, 2.041, 12.111], [-10.085, 2.01, 12.141], [-3.513, -1.544, 12.323], [-10.561, -1.537, 12.339], [-5.136, 1.938, 12.38], [-8.988, -5.042, 12.39], [-7.185, 1.788, 12.514], [-11.059, -5.164, 12.474], [-5.047, -0.092, 12.738], [-12.117, -0.091, 12.776], [-3.303, 6.796, 13.108], [-7.079, -0.211, 13.188], [-1.691, 3.194, 13.079], [-8.663, 3.214, 13.004], [-2.172, -0.273, 13.291], [-9.128, -0.3, 13.236], [-3.094, 4.701, 13.411], [-6.858, -2.295, 13.466], [-4.078, -2.667, 13.894], [-11.176, -2.631, 13.901], [-8.876, 4.343, 16.002], [-9.891, 9.107, 15.483], [-7.348, 6.643, 15.488], [-11.882, 3.696, 15.197], [-9.62, 1.802, 15.1], [-10.636, 6.48, 15.651], [-12.281, 0.859, 15.532], [-13.394, 6.044, 15.782], [-15.21, -0.064, 15.865], [-13.009, -1.929, 15.953], [-14.39, 2.587, 15.942], [-15.778, -2.75, 15.39], [-17.011, 2.073, 15.011], [-8.803, 6.078, 18.078], [-6.766, 3.733, 17.948], [-7.884, 8.684, 17.5], [-11.694, 5.318, 18.029], [-9.762, 3.101, 18.142], [-10.882, 8.062, 17.994], [-12.557, 2.623, 17.992], [-10.641, 0.466, 18.097], [-15.983, 2.086, 18.068], [-13.59, -0.022, 18.108], [-14.606, 4.664, 18.101], [-16.801, -0.589, 18.054], [-14.723, -2.67, 18.064], [-9.21, 7.528, 20.356], [-7.155, 5.381, 20.356], [-5.099, 3.234, 20.356], [-12.206, 6.991, 20.356], [-10.151, 4.844, 20.356], [-8.095, 2.698, 20.356], [-13.146, 4.308, 20.356], [-11.091, 2.161, 20.356], [-16.142, 3.771, 20.356], [-14.087, 1.624, 20.356], [-12.031, -0.523, 20.356], [-17.083, 1.087, 20.356], [-15.027, -1.06, 20.356], [-8.467, 4.308, 22.724], [-9.582, 9.138, 22.724], [-7.527, 6.991, 22.724], [-11.463, 3.771, 22.724], [-9.407, 1.624, 22.724], [-10.522, 6.455, 22.724], [-12.403, 1.087, 22.724], [-13.518, 5.918, 22.724], [-15.399, 0.551, 22.724], [-13.343, -1.596, 22.724], [-14.459, 3.234, 22.724], [-16.339, -2.133, 22.724], [-17.454, 2.698, 22.724]]}, "work_of_adhesion_is_capped": "The calculated work to part is larger than the metal's own work of cohesion, so the work of adhesion is the latter. The work to part is the interface's, and a margin of under about 0.1 J/m² doesn't settle which would break first.", "run_times": ["search of a film's placings with PET-MAD (124 atoms): 76 s on 16 vCPUs (Intel Xeon).", "r²SCAN+rVV10 relaxation of a slab, 5 runs (52 to 124 atoms): 99 to 728 s each on 16 vCPUs (AMD EPYC, Intel Xeon)."]}